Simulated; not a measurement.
{"formula": "AuGeS", "space_group": "Pca2_1", "property": "band gap", "method": {"name": "HSE06, without phonons or spin–orbit coupling, but for the values that name the coupling", "program": "dft", "known_error": "In our tests HSE06 closed several narrow gaps, of up to 0.3 eV, and an optical one of 0.75 eV. A zero can also be false where the real crystal has a lower symmetry."}, "notes": ["The calculation keeps the crystal's symmetry, so it could miss a gap that needs orbitals or charges to order, or atoms to pair."], "structure": {"cell": {"a": 6.076, "b": 6.112, "c": 6.367}, "sites": [["Au", "4a", 0.0065, 0.2452, 0], ["Ge", "4a", 0.1055, 0.1373, 0.3847], ["S", "4a", 0.1136, 0.6398, 0.0866]], "relaxed_in": "r²SCAN", "starting_structure": "a calculated one from the Alexandria database"}, "values": {"band_gap_eV": 0.0, "band_gap_with_spin_orbit_eV": 0.0}, "ground_state": {"method": "r²SCAN", "program": "dft", "energy_above_hull_meV_per_atom": 67, "band_gap_eV": 0.0, "band_gap_with_spin_orbit_eV": 0.0, "magnetic_order": "none"}, "notes_on_the_results": {"notes": ["When HSE06 is made self-consistent with spin–orbit coupling, there is still no gap."]}, "run_times": {"this_property": ["HSE06 single point with band energies (12 atoms, 90 k-points, bands at 9 k-points): 56 s on 16 vCPUs (AMD EPYC).", "r²SCAN+SOC single point with band energies (12 atoms, 108 k-points, with a search for the band edges over many further k-points): 49 s on 16 vCPUs (AMD EPYC).", "HSE06+SOC single point with band energies (12 atoms, 90 k-points, bands at 2 k-points): 3.6 min on 32 vCPUs (AMD EPYC).", "Together these used 2.4 vCPU-hours."]}}